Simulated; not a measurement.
{"formula": "SrCa2YS4", "space_group": "P2/m", "property": "orbital make-up of the electronic states", "method": {"name": "r²SCAN, with Löwdin's projections of the states", "program": "our DFT code", "known_error": "In our tests on 61 crystals, our DFT code and VASP agreed within 0.05 eV on a centre and 1 point on a share nine times in ten, but another choice of orbitals often changes a share by 10 to 60% of itself, and typically moves a centre by 0.1 eV, or by 0.3 for an early metal's d and 0.7 for a metal's p."}, "notes": ["Our DFT code projects the states on free atoms' orbitals, made orthogonal by Löwdin's method, and our own script averages over energy, so counts and shares are approximate.", "A shell's centre is the mean energy of the middle 80% of its filled states, over all its element's atoms, and its marks are the means around their 10% and 90% points. Its count includes its share of the bonds, so a formally empty shell has one too.", "Energies are from the Fermi level, and states are counted down to −17 eV. A shell may have gaps between its marks, so its centre is a mean and needn't be a level. Weight in a distant band can pull a mark far out, and the centre too.", "Densities of states are of both spins, and are converged to about 5%, except beside narrow peaks and in dips. Those at the Fermi level are averaged over about 0.1 eV, so beside a steep edge they take in its tail.", "The rest of the states lies in shells that aren't named, such as most elements' outer s, or in no orbital, as between the atoms. Most metals' empty p shells aren't projected on, so their neighbours' counts and shares take in part of that weight.", "The empty d shells of Sr and Ca are projected on for the shares, and not for the counts.", "The d shells of Sr, Ca and Y are wide enough to take in part of the neighbours' states, so their weight in the filled states and at the Fermi level can be too high."], "values": {"filled_shells": {"Y 4d": {"electrons_per_atom": 2.0, "centre_eV": null, "lower_mark_eV": null, "upper_mark_eV": -0.2}, "S 3p": {"electrons_per_atom": 5.2, "centre_eV": -4.72, "lower_mark_eV": -5.8, "upper_mark_eV": -3.9}}, "states_at_the_fermi_level_per_eV_per_atom": 0.23, "mean_states_per_eV_per_atom_in_ranges_from_the_fermi_level": {"−1.5 to 0 eV": 0.083, "−0.3 to 0 eV": 0.21, "0 to 0.3 eV": 0.31, "0 to 1.5 eV": 0.41}, "shares_at_the_fermi_level_percent": {"Y 4d": 46, "Ca 3d": 26, "Sr 4d": 14, "S 3p": 7, "the rest": 6}, "states_at_the_fermi_level_per_eV_per_atom_of_its_element": {"Sr 4d": 0.26, "Ca 3d": 0.25, "Y 4d": 0.86, "S 3p": 0.034}}, "structure": {"cell": {"a": 6.992, "b": 4.033, "c": 7.036, "beta": 109.28}, "sites": [["Sr", "1a", 0, 0, 0], ["Ca", "1e", 0.5, 0.5, 0], ["Ca", "1g", 0.5, 0, 0.5], ["Y", "1f", 0, 0.5, 0.5], ["S", "2m", 0.2486, 0, 0.7392], ["S", "2n", 0.2554, 0.5, 0.2639]], "relaxed_in": "r²SCAN", "starting_structure": "a calculated one from the Alexandria database"}, "ground_state": {"method": "r²SCAN", "program": "our DFT code", "energy_above_hull_meV_per_atom": 40, "magnetic_order": "none"}, "notes_on_the_results": {"notes": ["Part of Y 4d lies far down, among the s bands, which pull its lower mark down to −12.0 eV, and can pull its centre too, which comes out at −4.49 eV, so neither is given as a value.", "Within 1.5 eV of the Fermi level the density of states, per eV and atom and averaged over about 0.1 eV, is highest (0.57) at +1.30 eV. Unaveraged, it is under 0.002, as in a gap or a very light band, from about −3.29 to −0.94 eV."]}, "run_times": {"this_property": ["Our DFT code, r²SCAN single point with density of states, 2 runs (8 atoms, 324 k-points, 1,600-point k-mesh for the density of states): 20 to 26 s each on 16 vCPUs (AMD EPYC).", "Of these, the runs added for the analysis of the shells (methods run: r²SCAN) used 6.9 vCPU-minutes.", "Of these, the runs added for the analysis of the Fermi level (methods run: r²SCAN) used 5.3 vCPU-minutes.", "A calculation may also rest on runs that weren't added for it."]}}